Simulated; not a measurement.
{"formula": "MnCr2Ti3(PO4)6", "space_group": "P1", "property": "electric field gradients and quadrupole couplings", "method": {"name": "r²SCAN+U (U = 1.7 eV on Mn, 1 eV on Cr and 1.4 eV on Ti)", "program": "dft", "known_error": "In our tests on 74 crystals, none a known magnet or with a U, 83 quadrupole couplings lay typically 10% from the measured ones, but small ones can be far off, and in four salts with nearly degenerate d orbitals Fe's Mössbauer splittings were mostly 1.6 to 3 times too large."}, "notes": ["The gradients are for atoms at rest. Vzz is the tensor's principal value of largest size. A coupling is the size of eQVzz/h, for the isotope's tabulated quadrupole moment Q (Stone, IAEA, INDC(NDS)-0833, 2021). A site's number counts its element's sites in the structure's order.", "The gradients are those of the magnetic state, whose order, uneven filling of the orbitals or slight distortion can give a site a gradient or an asymmetry that the structure's symmetry forbids. Where it makes a site's atoms differ, the largest is given. An NQR line leaves out the hyperfine field of that order, which would split it.", "The remaining notes are on the crystal's structure and ground state.", "In our tests on oxides, the gap in r²SCAN with a U missed measured ones by 0.5 eV on average, and was about as often too wide as too narrow.", "r²SCAN+U can choose the wrong magnetic order, or give one to a crystal that really has none.", "With a U, an order of the d orbitals can distort a crystal far more than it really does."], "caution": "Some of these results are doubtful; see the notes after them.", "structure": {"cell": {"a": 8.457, "b": 8.459, "c": 8.614, "alpha": 91.71, "beta": 118.28, "gamma": 119.05}, "sites": [["Mn", "1a", 0, 0, 0], ["Cr", "1a", 0.2861, 0.3583, 0.6444], ["Cr", "1a", 0.2864, 0.8595, 0.1416], ["Ti", "1a", 0.5815, 0.7167, 0.2905], ["Ti", "1a", 0.5877, 0.2137, 0.7946], ["Ti", "1a", 0.9974, 0.5047, 0.4976], ["P", "1a", 0.0882, 0.4153, 0.1839], ["P", "1a", 0.0877, 0.9046, 0.404], ["P", "1a", 0.4965, 0.807, 0.8962], ["P", "1a", 0.5065, 0.3104, 0.1089], ["P", "1a", 0.7719, 0.5991, 0.677], ["P", "1a", 0.8084, 0.1095, 0.6049], ["O", "1a", 0.1021, 0.7544, 0.4939], ["O", "1a", 0.1192, 0.2598, 0.1625], ["O", "1a", 0.1199, 0.4581, 0.3751], ["O", "1a", 0.1233, 0.8949, 0.2483], ["O", "1a", 0.2615, 0.1037, 0.5615], ["O", "1a", 0.2618, 0.6099, 0.1905], ["O", "1a", 0.3004, 0.6118, 0.7335], ["O", "1a", 0.3478, 0.1213, 0.1111], ["O", "1a", 0.4671, 0.8107, 0.061], ["O", "1a", 0.4732, 0.2871, 0.9157], ["O", "1a", 0.4846, 0.4755, 0.148], ["O", "1a", 0.4941, 0.9767, 0.8334], ["O", "1a", 0.5943, 0.4419, 0.7009], ["O", "1a", 0.6241, 0.9436, 0.4158], ["O", "1a", 0.6538, 0.6587, 0.5159], ["O", "1a", 0.6887, 0.1725, 0.6543], ["O", "1a", 0.6985, 0.8201, 0.9504], ["O", "1a", 0.7381, 0.3733, 0.2589], ["O", "1a", 0.858, 0.5076, 0.6114], ["O", "1a", 0.8617, 0.8629, 0.3336], ["O", "1a", 0.865, 0.3657, 0.0187], ["O", "1a", 0.9399, 0.0612, 0.756], ["O", "1a", 0.9621, 0.7583, 0.8599], ["O", "1a", 0.9678, 0.2687, 0.5645]], "relaxed_in": "r²SCAN+U (U = 1.7 eV on Mn, 1 eV on Cr and 1.4 eV on Ti)", "starting_structure": "a calculated one from the Materials Project"}, "values": {"sites": {"Mn": {"Vzz_1e21_V_per_m2": 3.28, "asymmetry": 0.77, "Vzz_axis": "at 80° to its shortest bond (to O)", "isotope": "55Mn", "quadrupole_coupling_size_MHz": 26.2, "highest_NQR_line_MHz": 7.2}, "Cr1": {"Vzz_1e21_V_per_m2": -7.8, "asymmetry": 0.62, "isotope": "53Cr", "quadrupole_coupling_size_MHz": 28.3, "highest_NQR_line_MHz": 15.0}, "Cr2": {"Vzz_1e21_V_per_m2": -8.2, "asymmetry": 0.43, "isotope": "53Cr", "quadrupole_coupling_size_MHz": 29.7, "highest_NQR_line_MHz": 15.3}, "Ti1": {"Vzz_1e21_V_per_m2": -3.22, "asymmetry": 0.55, "isotope": "49Ti", "quadrupole_coupling_size_MHz": 19.2, "highest_NQR_line_MHz": 3.98}, "Ti2": {"Vzz_1e21_V_per_m2": -3.17, "asymmetry": 0.52, "isotope": "49Ti", "quadrupole_coupling_size_MHz": 18.9, "highest_NQR_line_MHz": 3.94}, "Ti3": {"Vzz_1e21_V_per_m2": -2.92, "asymmetry": 0.53, "isotope": "49Ti", "quadrupole_coupling_size_MHz": 17.4, "highest_NQR_line_MHz": 3.62}, "P1": {"Vzz_1e21_V_per_m2": -3.45, "asymmetry": 0.42}, "P2": {"Vzz_1e21_V_per_m2": -2.22, "asymmetry": 0.7}, "P3": {"Vzz_1e21_V_per_m2": -3.38, "asymmetry": 0.32}, "P4": {"Vzz_1e21_V_per_m2": 1.85, "asymmetry": 0.99}, "P5": {"Vzz_1e21_V_per_m2": -3.19, "asymmetry": 0.39}, "P6": {"Vzz_1e21_V_per_m2": -3.6, "asymmetry": 0.04}, "O1": {"Vzz_1e21_V_per_m2": 9.56, "asymmetry": 0.08, "isotope": "17O", "quadrupole_coupling_size_MHz": 5.92, "highest_NQR_line_MHz": 1.77}, "O2": {"Vzz_1e21_V_per_m2": 8.73, "asymmetry": 0.16, "isotope": "17O", "quadrupole_coupling_size_MHz": 5.41, "highest_NQR_line_MHz": 1.61}, "O3": {"Vzz_1e21_V_per_m2": 9.34, "asymmetry": 0.33, "isotope": "17O", "quadrupole_coupling_size_MHz": 5.78, "highest_NQR_line_MHz": 1.7}, "O4": {"Vzz_1e21_V_per_m2": 10.1, "asymmetry": 0.36, "isotope": "17O", "quadrupole_coupling_size_MHz": 6.23, "highest_NQR_line_MHz": 1.82}, "O5": {"Vzz_1e21_V_per_m2": 9.45, "asymmetry": 0.83, "isotope": "17O", "quadrupole_coupling_size_MHz": 5.85, "highest_NQR_line_MHz": 1.59}, "O6": {"Vzz_1e21_V_per_m2": 9.22, "asymmetry": 0.79, "isotope": "17O", "quadrupole_coupling_size_MHz": 5.71, "highest_NQR_line_MHz": 1.56}, "O7": {"Vzz_1e21_V_per_m2": 9.62, "asymmetry": 0.62, "isotope": "17O", "quadrupole_coupling_size_MHz": 5.96, "highest_NQR_line_MHz": 1.68}, "O8": {"Vzz_1e21_V_per_m2": 10.1, "asymmetry": 0.39, "isotope": "17O", "quadrupole_coupling_size_MHz": 6.22, "highest_NQR_line_MHz": 1.82}, "O9": {"Vzz_1e21_V_per_m2": 9.4, "asymmetry": 0.72, "isotope": "17O", "quadrupole_coupling_size_MHz": 5.82, "highest_NQR_line_MHz": 1.61}, "O10": {"Vzz_1e21_V_per_m2": 9.36, "asymmetry": 0.48, "isotope": "17O", "quadrupole_coupling_size_MHz": 5.79, "highest_NQR_line_MHz": 1.67}, "O11": {"Vzz_1e21_V_per_m2": 9.83, "asymmetry": 0.09, "isotope": "17O", "quadrupole_coupling_size_MHz": 6.08, "highest_NQR_line_MHz": 1.82}, "O12": {"Vzz_1e21_V_per_m2": 10.1, "asymmetry": 0.07, "isotope": "17O", "quadrupole_coupling_size_MHz": 6.25, "highest_NQR_line_MHz": 1.87}, "O13": {"Vzz_1e21_V_per_m2": 9.47, "asymmetry": 0.84, "isotope": "17O", "quadrupole_coupling_size_MHz": 5.86, "highest_NQR_line_MHz": 1.59}, "O14": {"Vzz_1e21_V_per_m2": 9.27, "asymmetry": 0.43, "isotope": "17O", "quadrupole_coupling_size_MHz": 5.74, "highest_NQR_line_MHz": 1.66}, "O15": {"Vzz_1e21_V_per_m2": 10.2, "asymmetry": 0.21, "isotope": "17O", "quadrupole_coupling_size_MHz": 6.3, "highest_NQR_line_MHz": 1.87}, "O16": {"Vzz_1e21_V_per_m2": 9.9, "asymmetry": 0.04, "isotope": "17O", "quadrupole_coupling_size_MHz": 6.13, "highest_NQR_line_MHz": 1.84}, "O17": {"Vzz_1e21_V_per_m2": 8.4, "asymmetry": 0.26, "isotope": "17O", "quadrupole_coupling_size_MHz": 5.2, "highest_NQR_line_MHz": 1.54}, "O18": {"Vzz_1e21_V_per_m2": 9.58, "asymmetry": 0.18, "isotope": "17O", "quadrupole_coupling_size_MHz": 5.93, "highest_NQR_line_MHz": 1.77}, "O19": {"Vzz_1e21_V_per_m2": 9.28, "asymmetry": 0.08, "isotope": "17O", "quadrupole_coupling_size_MHz": 5.74, "highest_NQR_line_MHz": 1.72}, "O20": {"Vzz_1e21_V_per_m2": 10.0, "asymmetry": 0.08, "isotope": "17O", "quadrupole_coupling_size_MHz": 6.21, "highest_NQR_line_MHz": 1.86}, "O21": {"Vzz_1e21_V_per_m2": 10.1, "asymmetry": 0.14, "isotope": "17O", "quadrupole_coupling_size_MHz": 6.24, "highest_NQR_line_MHz": 1.86}, "O22": {"Vzz_1e21_V_per_m2": 8.37, "asymmetry": 0.15, "isotope": "17O", "quadrupole_coupling_size_MHz": 5.18, "highest_NQR_line_MHz": 1.55}, "O23": {"Vzz_1e21_V_per_m2": 9.43, "asymmetry": 0.32, "isotope": "17O", "quadrupole_coupling_size_MHz": 5.84, "highest_NQR_line_MHz": 1.72}, "O24": {"Vzz_1e21_V_per_m2": 9.57, "asymmetry": 0.66, "isotope": "17O", "quadrupole_coupling_size_MHz": 5.93, "highest_NQR_line_MHz": 1.66}}}, "ground_state": {"method": "r²SCAN+U", "program": "dft", "energy_above_hull_meV_per_atom": 54, "magnetic_order": "antiferromagnetic", "kind_of_order_is_decided_in_this_method": false}, "notes_on_the_results": {"notes": ["By Löwdin's projections, Mn's d orbitals hold 5.20 electrons, and dxy + dx²−y² − (dxz + dyz)/2 − dz² is +0.01, with z along the axis of Vzz. These counts move charge from anions to cations, so they compare only between sites with like neighbours, and to about 0.03 electron. A positive imbalance makes Vzz more positive, but uneven p orbitals, which aren't counted, often outweigh it.", "Where the asymmetry is near 1, Vzz's sign and axis say little.", "The remaining notes are on the crystal's structure and ground state.", "The crystal's relaxation began in space group R3 with 36 atoms in the primitive cell, and didn't keep that symmetry.", "The magnetic order is undecided, since the lowest states are too close to rank with confidence.", "The electrons with a U may settle in several states, and this is the lowest that a search found in this cell."]}, "run_times": {"this_property": ["r²SCAN+U single point with electric field gradients (72 atoms, 72 k-points, spin-polarised): 9.3 min on 16 vCPUs (AMD EPYC).", "r²SCAN+U single point (72 atoms, 72 k-points, spin-polarised): 4.7 min on 32 vCPUs (AMD EPYC).", "Together these used 5.0 vCPU-hours."]}}